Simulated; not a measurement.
{"formula": "TaNiP8", "space_group": "P-31c", "property": "optical response and colour of a metal", "method": {"name": "r²SCAN", "program": "dft", "known_error": "In our tests on 21 metals, its reflectance near 633 nm missed the measured one by 4 percentage points in the median, but by 19 to 28 in copper, TiN and AuAl₂, and in an earlier test by 38 in VN."}, "notes": ["The spectrum is that of independent particles, without local fields or spin–orbit coupling. The free electrons' damping isn't calculated, but taken as 0.1 eV. The transitions between bands are smeared by 0.1 eV, and their lifetimes, which would smooth peaks and dips, are left out.", "A reflectance is a flat surface's at normal incidence, and the colour is that of its mirror reflection in daylight. They and ε are means over polarisations. The film is free-standing and has that mean ε, and the sunlight is AM1.5G. The sphere is far smaller than the wavelength, and a value for a range is a mean over photon energy.", "The lowest plasmon is taken as the first energy at which ε₁ rises through zero with an ε₂ under 2, or under 5 if that zero is sharp."], "structure": {"cell": {"a": 6.292, "c": 8.872}, "sites": [["Ta", "2c", "1/3", "2/3", 0.25], ["Ni", "2b", 0, 0, 0], ["P", "4f", "1/3", "2/3", 0.5396], ["P", "12i", 0.0483, 0.3198, 0.6521]], "relaxed_in": "r²SCAN", "starting_structure": "a guess, made by putting other elements into another crystal's structure, and relaxing or resizing it with learned potentials"}, "values": {"unscreened_plasma_energy_of_free_electrons_eV": 2.94, "polarisation_of_plasmon_and_onset": "none, as they are those of the mean ε", "lowest_plasmon_eV": null, "interband_onset_eV": null, "reflectance_percent": {"450 nm": 46, "550 nm": 50, "633 nm": 51, "650 nm": 51}, "permittivity_at_633_nm": {"ε1": 3.3, "ε2": 19}, "interband_ε2": {"0.5 eV": 67, "0.75 eV": 43, "1 eV": 41, "1.25 eV": 35, "1.5 eV": 26, "2 eV": 19, "3 eV": 16, "5 eV": 15}, "colour_CIELAB": {"L*": 76, "a*": 0, "b*": 3, "C*": 3}, "sunlight_absorbed_by_an_opaque_piece_percent": 45, "daylight_through_a_10_nm_film_percent": 24, "width_of_hyperbolic_range_eV": 0.0, "absorption_of_a_small_sphere_in_water_um2_per_um3": {"400 to 700 nm": 13, "700 to 1350 nm": 4.8}, "mean_interband_ε2_from_800_to_2500_nm": 40}, "ground_state": {"method": "r²SCAN", "program": "dft", "energy_above_hull_meV_per_atom": 36, "magnetic_order": "none"}, "notes_on_the_results": {"notes": ["The free electrons' plasma energy is 2.94 eV (2.9 across c and 3.0 along c). The mean ε₁ first rises through zero at 0.68 eV, but with an ε₂ of 49 that is too damped to count as a plasmon. The mean ε has no plasmon up to 20 eV.", "The mean ε₂ of the transitions between bands is already over 1 at 0.3 eV, the lowest energy that is looked at, so no onset is given.", "The absorption of a small sphere of it in water has no strong, clear peak between 0.5 and 5 eV, but rises to 35 μm² per μm³ by 5 eV. The sphere's plasmon needs ε₁ near −3.5 and a small ε₂.", "From 1.16 eV to 1.62 eV, ε₁ is negative for one polarisation and positive for another, and that is the widest of several such stretches. But to count as hyperbolic it has to be larger in size than ε₂ in both, and no such range is 0.05 eV wide. Within that stretch it comes nearest at 1.40 eV, where ε is −4.6 + 29i across c and 8.2 + 27i along c."]}, "run_times": {"this_property": ["r²SCAN single point with independent-particle optics (20 atoms, 245 k-points, 184 bands, k·p interpolation between the k-points): 74 s on 16 vCPUs (Intel Xeon)."]}}